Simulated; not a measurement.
{"formula": "YB3O6", "space_group": "Ibam", "property": "point defect", "of": {"defect": "O vacancy", "site": ["O", "16k", 0.1529, 0.3997, 0.1519]}, "method": {"name": "DD-RSH-CAM supercell at one k-point, with the atoms held where r²SCAN left them after a search in PBEsol, and corrected for its size", "program": "VASP 6.6.1, with our DFT code for the band gap and the permittivities, and pydefect 0.10.1 for the correction", "known_error": "Seven anion vacancies' levels were 0.2 eV from measured ones on average."}, "notes": ["In our tests on nine oxides of Zn, Cd or main-group metals, DD-RSH-CAM's gap was always wider than the measured one, by 0.7 eV on average. So this gap may be too wide, and levels may lie nearer one edge or both than is given.", "The remaining notes are on the crystal's structure and ground state.", "The gap in r²SCAN is typically 20 to 30% too narrow, by our tests."], "caution": "Some of these results are doubtful; see the notes after them.", "structure": {"cell": {"a": 6.062, "b": 8.327, "c": 7.759}, "sites": [["Y", "4a", 0, 0, 0.25], ["B", "4b", 0.5, 0, 0.25], ["B", "8j", 0.1199, 0.3142, 0], ["O", "8j", 0.0664, 0.1588, 0], ["O", "16k", 0.1529, 0.3997, 0.1519]], "relaxed_in": "r²SCAN", "starting_structure": "a calculated one from the Materials Project"}, "values": {"host_band_gap_eV": 9.14, "stable_charges": [2, 0, -1, -2], "transition_levels": [{"charges": "+2/0", "above_valence_band_eV": 5.08, "below_conduction_band_eV": 4.06}, {"charges": "0/-1", "above_valence_band_eV": 7.81, "below_conduction_band_eV": 1.33}, {"charges": "-1/-2", "above_valence_band_eV": 8.14, "below_conduction_band_eV": 1.0}]}, "ground_state": {"method": "r²SCAN", "program": "our DFT code", "energy_above_hull_meV_per_atom": 0, "magnetic_order": "none"}, "notes_on_the_results": {"notes": ["Charges from +2 to −2 were calculated, in a supercell of 80 atoms whose images lie 9.8 Å apart. There, at one mean-value k-point, away from Γ, VASP relaxed 15 defect structures with PBEsol, and then, with r²SCAN, the best at each charge that the defect held. A relaxation stops, often at its first step in the second functional, once it is predicted to gain under 4 meV more in the first or 8 meV in the second, and that gain is counted. One that runs out of steps may have up to 50 meV left. The size correction (after Kumagai and Oba) uses a static permittivity of 7.4 to 8.9 by axis. Of three sites it is on the one that is lowest at a charge of +2, by 0.01 and 0.02 eV in PBEsol. Its other charges were started only there, and on another site its levels may differ.", "VASP then ran DD-RSH-CAM on five of the defect's structures and on the perfect cell, with the atoms held. Those are the states that were stable in r²SCAN or might become so, and the hybrid hasn't tested any other charge. The valence-band top is the perfect cell's highest level, moved by r²SCAN's step from its k-point to the true top, and the gap of 9.1 eV is DD-RSH-CAM's by our DFT code. DD-RSH-CAM's share of exact exchange falls from 100% at short range to 33% at long range, which is the inverse of the crystal's electronic permittivity, and is half way between at 0.3 Å.", "As the Fermi level rises through the gap, the defect's charge goes from +2 to 0, then −1, then −2. (+2/0) lies 5.08 eV above the valence-band top and 4.06 eV below the conduction-band bottom. It takes more than one electron at once (negative U), and there the charge +1 lies 0.98 eV higher. (0/−1) lies 7.81 eV above the valence-band top and 1.33 eV below the conduction-band bottom. (−1/−2) lies 8.14 eV above the valence-band top and 1.00 eV below the conduction-band bottom.", "Counting from the valence-band top, the study from r²SCAN's energies, in HSE06's gap of 6.9 eV, has (+2/0) at 3.42 eV; (0/−1) at 5.99 eV; (−1/−2) at 6.36 eV. That puts (+2/0) 3.51 eV, (0/−1) 0.94 eV and (−1/−2) 0.57 eV below HSE06's conduction-band bottom.", "At a charge of +2, its 2 nearest B (at first 1.39 to 1.46 Å away) move about 0.4 Å outwards. At a charge of 0, its 2 nearest B (at first 1.39 to 1.46 Å away) move about 0.25 Å inwards. At a charge of −1, with one unpaired electron and 51% of the atoms' spin on one B, its 2 nearest B (at first 1.39 to 1.46 Å away) move by 0.2 to 0.4 Å inwards. At a charge of −2, its 2 nearest B (at first 1.39 to 1.46 Å away) move by 0.2 to 0.5 Å inwards.", "At a charge of −2, DD-RSH-CAM leaves a force of 0.8 eV/Å, net of any in the perfect cell, on an atom, so that state might gain up to some tenths of an eV by relaxing.", "Another form of this crystal is 1 meV per atom lower, so this one may be unstable to a distortion that this supercell can't hold.", "The remaining notes are on the crystal's structure and ground state.", "The crystal's relaxation began in space group C2/c with 20 atoms in the primitive cell, and ended within 0.03 Å of the higher symmetry of space group Ibam."]}, "run_times": {"this_property": ["Our DFT code, r²SCAN DFPT permittivity and Born charges with their ground state (20 atoms, 45 k-points, further k-points of its own for the field's response): 10 s on 16 vCPUs (AMD EPYC).", "Our DFT code, RPA@r²SCAN dielectric matrix at one q-point with its ground state (20 atoms, 3 k-points, 817 empty bands, 150 eV screening cutoff): 18 s on 16 vCPUs (Intel Xeon).", "Our DFT code, DD-RSH-CAM single point (20 atoms, 3×3×3 k-mesh): 24 s on 16 vCPUs (Intel Xeon).", "Our DFT code, DD-RSH-CAM's screened stand-in single point with band energies (20 atoms, 3×3×3 k-mesh, bands at 1 k-point): 52 s on 16 vCPUs (Intel Xeon).", "Our DFT code, r²SCAN single point (20 atoms, 45 k-points): 13 s on 4 vCPUs (Intel Xeon).", "Our DFT code, r²SCAN single point (20 atoms, 6×6×6 k-mesh): 7 s on 16 vCPUs (AMD EPYC).", "Our DFT code, HSE06 single point with band energies (20 atoms, 3×3×3 k-mesh, bands at 1 k-point): 21 s on 16 vCPUs (AMD EPYC).", "Our DFT code, r²SCAN single point with band energies (20 atoms, 100 k-points, bands at 4 k-points): 10 s on 4 vCPUs (Intel Xeon).", "Our DFT code, r²SCAN DFPT Γ-point phonons, permittivity and Born charges with their ground state (20 atoms, 45 k-points, further k-points of its own for the field's response): 19 s on 16 vCPUs (AMD EPYC).", "pydefect, finite-size charge corrections, 20 runs: 2 to 3 s each on 4 vCPUs (AMD EPYC), summing to 44 s.", "Its runs, timed or not, include those on the perfect crystal, and the semilocal search for the defect's structures."]}}